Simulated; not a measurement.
{"formula": "Hf2Ni3Zn2", "space_group": "R-3m", "property": "electric field gradients and quadrupole couplings", "method": {"name": "r²SCAN", "program": "our DFT code", "known_error": "In our tests on 74 crystals, none a known magnet or with a U, 83 quadrupole couplings lay typically 10% from the measured ones, but small ones can be far off, and in four salts with nearly degenerate d orbitals Fe's Mössbauer splittings were mostly 1.6 to 3 times too large."}, "notes": ["The gradients are for atoms at rest. Vzz is the tensor's principal value of largest size. A coupling is the size of eQVzz/h, for the isotope's tabulated quadrupole moment Q (Stone, IAEA, INDC(NDS)-0833, 2021). A site's number counts its element's sites in the structure's order.", "Spin–orbit coupling is left out, which can move the gradients at and beside Hf. In our tests it moved some heavy elements' by next to nothing, and Bi's in Bi₂Se₃ by over half.", "The gradients are those of the magnetic state, whose order, uneven filling of the orbitals or slight distortion can give a site a gradient or an asymmetry that the structure's symmetry forbids. Where it makes a site's atoms differ, the largest is given. An NQR line leaves out the hyperfine field of that order, which would split it."], "caution": "Some of these results are doubtful; see the notes after them.", "values": {"sites": {"Hf": {"Vzz_1e21_V_per_m2": 25.3, "asymmetry": 0.0, "isotope": "177Hf", "quadrupole_coupling_size_MHz": 2065, "highest_NQR_line_MHz": 442}, "Ni1": {"Vzz_1e21_V_per_m2": -0.66, "asymmetry": 0.0, "isotope": "61Ni", "quadrupole_coupling_size_MHz": 2.6, "highest_NQR_line_MHz": 1.3}, "Ni2": {"Vzz_1e21_V_per_m2": 1.15, "asymmetry": 0.0, "isotope": "61Ni", "quadrupole_coupling_size_MHz": 4.5, "highest_NQR_line_MHz": 2.25}, "Zn": {"Vzz_1e21_V_per_m2": -4.35, "asymmetry": 0.0, "Vzz_axis": "along c (towards a neighbouring Ni)", "isotope": "67Zn", "quadrupole_coupling_size_MHz": 12.8, "highest_NQR_line_MHz": 3.85}}}, "structure": {"cell": {"a": 4.355, "c": 18.997}, "sites": [["Hf", "6c", 0, 0, 0.3911], ["Ni", "3a", 0, 0, 0], ["Ni", "6c", 0, 0, 0.2572], ["Zn", "6c", 0, 0, 0.1323]], "relaxed_in": "r²SCAN", "starting_structure": "a calculated one from the Alexandria database"}, "ground_state": {"method": "r²SCAN", "program": "our DFT code", "energy_above_hull_meV_per_atom": 70, "magnetic_order": "ferromagnetic"}, "notes_on_the_results": {"notes": ["The gradient at Ni1 and Ni2 is less sure than the known error says. In our repeats of gradients over 0.3 × 10²¹ V/m² that passed our other checks, our DFT code's and VASP's sizes differed by over a quarter at 17 of 48 sites of Ni and 12 of 44 of Ir, against 4% of all others.", "At Hf, Ni1 and Ni2, a coarser mesh of k-points may change the gradient by up to a quarter, or by 0.04 × 10²¹ V/m² where it is small.", "The remaining notes are on the crystal's structure and ground state.", "DFT often gives a metal weak moments that the real one lacks, so this one's may not be real."]}, "run_times": {"this_property": ["Our DFT code, r²SCAN single point with electric field gradients, 2 runs (7 atoms, spin-polarised): 54 s (2,048 k-points) and 87 s (4,000 k-points) on 16 vCPUs (AMD EPYC)."]}}